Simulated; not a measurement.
{"step": "CCHCHO* + O* → CCHCO* + OH*", "face": "Co(0001)", "about": "Part of a network of reactions for the thermal atomic layer deposition of Co on itself. The slab was cut from the crystal at rev-vdW-DF2's lattice (a = 2.478, c = 4.003 Å), and is 6.0 Å thick, with its lowest 50% of atoms held. It's a magnet in rev-vdW-DF2, with up to 1.7 μB on an atom, and the learned potentials that proposed its structures take no spin. In rev-vdW-DF2's tests of this slab with Cl, CO and an adatom, a finer k-mesh than the energies' moved an energy of adsorption by up to 0.02 eV (1.2%), a wider cell (where the site was the same) by 0.01 eV (0.7%), and more held layers by 0.02 eV (0.9%), where the percentages are of those energies' mean size. r²SCAN+rVV10 makes the clean slab a stronger magnet than rev-vdW-DF2 does (1.80 μB an atom against 1.67), and can stand apart on it: counted from CH₄ and H₂, it puts a C atom 0.67 eV higher, against at most 0.13 on the pure metals without spin.", "method": "Plane-wave PAW DFT in our DFT code. rev-vdW-DF2 made the structures and vibrations, from starts that learned potentials proposed, and r²SCAN+rVV10, optB88-vdW and RPBE are single points on those structures. optB88-vdW is close kin to rev-vdW-DF2, so their agreement shows little, and RPBE has no dispersion, so it binds large fragments too weakly. A star marks what is adsorbed. Each fragment is alone in its cell on a clean face, where a film that grows is crowded and rough. Energies are electronic, with no zero-point energy unless they say so. The slab is Co64, with its lowest 32 atoms held, in a cell of 0.85 nm² by 22.5 Å, with a dipole correction. Its k-mesh is 2×2 shifted for structures and 3×3 shifted for energies, which are extrapolated from a Gaussian smearing of 0.2 eV. Each energy had a search for lower electronic states. rev-vdW-DF2's also tested for a magnet, and the other methods have spin only where it found one. Wavenumbers are with the slab held still, so by the reduced mass the stretch of a bond to one of its atoms is too low, by up to about half where that atom is much the lighter. Reactants and products are each at their lowest found, and apart, from runs that aren't among those timed here. Atoms count as bonded within 1.22 times the sum of their covalent radii plus 0.1 Å, and hollows of different stacking aren't told apart.", "search": "The learned potential PET-MAD began 18 scans and 40 guesses with the bonds half made, and refined the lowest, which it also tried at 24 other places. Another learned potential climbed from 32 copies of the lowest tops. DFT tried 4 of the lowest paths, and a lower one may exist. Moves between sites and conformers are taken to be faster than the step. One calculator jumped between all these structures, which is the likely cause of any warning on its trajectory's energy.", "known_errors": ["Against 15 barriers of small molecules on Ru, Rh, Ir and NiAl, derived from measurements (three are those of functionals that match molecular beams, one of them RPBE), the mean absolute error was 0.41 eV (46% of the mean size) in rev-vdW-DF2, 0.50 (55%) in r²SCAN+rVV10, 0.35 (39%) in optB88-vdW and 0.16 (18%) in RPBE. On average rev-vdW-DF2 put the 7 from the gas 0.56 eV (77%) too low, the 5 splittings on the surface 0.29 eV (31%) too low and the 3 recombinations 0.28 eV (22%) too high. In rev-vdW-DF2, 29 differences between them of over 0.2 eV (0.87 on average) were 58% off, and 86% had the right sign. So rev-vdW-DF2 missed our pass mark (0.2 eV and 25%, with differences under 50% off and 85% right in sign). RPBE met it. Trends between faces are barely tested. No measured case had a halogen, a precursor or a large ligand, or was on Mo or a silicide.", "A random 162 steps were searched again on PET-MAD alone, about three times as hard and from another seed. In rev-vdW-DF2 its top was over 0.1 eV lower (about 14% of a typical barrier) in 24, and that much higher in 11. Only 10 of the lower ones were converged saddles that lead to the products, and those were at most 0.5 eV lower.", "As a test of the program alone, VASP made r²SCAN+rVV10 single points on the same structures for 1099 steps of smaller fragments without spin. Its barriers differed from our DFT code's by a mean 0.004 eV (0.6% of their mean size), and by at most 0.03."], "outcome": "The top is a saddle that was converged on DFT's forces, with a negative curvature along its mode. DFT relaxations from its two sides gave the structures before and after it. Those could stop at 0.05 eV/Å, so either may be a shelf and no true minimum.", "top_above_the_reactants_eV": {"rev-vdW-DF2": 1.35, "r²SCAN+rVV10": 1.2, "optB88-vdW": 1.52, "RPBE": 1.57, "range": "0.37 eV, 26% of their mean size (0.32 eV without RPBE)"}, "reaction_energy_eV": {"rev-vdW-DF2": 0.31, "r²SCAN+rVV10": 0.21, "optB88-vdW": 0.43, "RPBE": 0.47, "range": "0.26 eV, 73% of their mean size (0.22 eV without RPBE)", "signs": "agree"}, "rates": {"about": "By transition-state theory, at kT/h over the highest in free energy of the top and the two sides, with no tunnelling, diffusion or count of equivalent paths. Where two fragments meet, a constant is per site, and is to be multiplied by both coverages. The adsorbate's atoms vibrate harmonically on a rigid slab, with imaginary modes and those under 50 cm⁻¹ raised to that, which understates the entropy of what is loosely bound.", "°C": [200, 300, 400], "forward": {"rev-vdW-DF2_zero_point_change_to_the_top_eV": -0.17, "rev-vdW-DF2_prefactor_over_the_top_at_300_°C_per_s": "2.8e+12", "log10_rate_constant_per_s": {"rev-vdW-DF2": [-0.2, 2.1, 3.7], "r²SCAN+rVV10": [1.4, 3.4, 4.8], "optB88-vdW": [-1.9, 0.6, 2.4], "RPBE": [-2.5, 0.2, 2.0], "range": [3.9, 3.2, 2.8], "range_without_RPBE": [3.3, 2.8, 2.4]}}, "backward": {"rev-vdW-DF2_zero_point_change_to_the_top_eV": -0.12, "rev-vdW-DF2_prefactor_over_the_top_at_300_°C_per_s": "3.7e+12", "log10_rate_constant_per_s": {"rev-vdW-DF2": [2.7, 4.5, 5.7], "r²SCAN+rVV10": [3.2, 4.9, 6.0], "optB88-vdW": [2.2, 4.0, 5.3], "RPBE": [2.2, 4.0, 5.3], "range": [1.0, 0.9, 0.7], "range_without_RPBE": [1.0, 0.9, 0.7]}}}, "in_rev-vdW-DF2": {"apart": {"CCHCHO*": "C to 3 Co; C to 1 Co; O to 1 Co", "O*": "O to 3 Co", "CCHCO*": "C to 3 Co (×2); C to 1 Co; O to 1 Co", "OH*": "O to 3 Co"}, "along_the_path": {"before": {"eV_against_the_top_on_the_structures_mesh": -0.9, "parting_C4–H5_Å": 1.12, "forming_H5–O7_Å": 2.21, "bonded": "C to 3 Co; C to 1 Co (×2); O to 1 Co; O to 3 Co"}, "top": {"eV_against_the_top_on_the_structures_mesh": 0.0, "parting_C4–H5_Å": 1.46, "forming_H5–O7_Å": 1.3, "bonded": "C to 3 Co (×2); C to 1 Co; H to 1 Co; O to 1 Co; O to 3 Co"}, "after": {"eV_against_the_top_on_the_structures_mesh": -0.97, "parting_C4–H5_Å": 2.76, "forming_H5–O7_Å": 0.97, "bonded": "C to 3 Co (×2); C to 1 Co; O to 1 Co; O to 3 Co"}}, "at_the_top": {"bonds_to_the_slab_Å": {"C1–Co(s)": [1.86, 1.86, 1.94], "C2–Co(s)": [2.1], "C4–Co(s)": [2.13, 2.18, 2.31], "H5–Co(s)": [1.74], "O6–Co(s)": [1.95], "O7–Co(s)": [1.89, 1.9, 2.06]}, "own_bonds_Å": {"C1–C2": 1.42, "C2–H3": 1.1, "C2–C4": 1.45, "C4–O6": 1.31}, "bader_charge_e": -1.78, "bader_charges_e": {"C1": -0.5, "C2": -0.07, "H3": 0.08, "C4": 0.37, "H5": 0.34, "O6": -1.02, "O7": -0.97}, "work_function_eV": {"clean": 5.21, "with_it": 5.22}, "d_band_centre_of_the_bonded_atoms_when_clean_eV": -1.39, "moment_of_the_cell_μB": {"clean": 106.89, "with_it": 104.75}, "largest_move_of_a_slab_atom_Å": 0.13, "wavenumbers_cm-1": "1589i 169 205 252 296 325 362 398 427 465 497 526 608 799 1010 1077 1125 1254 1276 1422 3028", "structure_Å": "C1 0.00 0.00 1.21; C2 0.91 -0.68 2.06; H3 1.53 -0.17 2.81; C4 1.18 -2.05 1.70; H5 0.29 -3.21 1.73; O6 2.32 -2.63 2.00; O7 0.06 -4.42 1.33; Co(s) 0.06 1.48 0.08; Co(s) 1.35 -0.69 0.01; Co(s) -1.23 -0.71 0.01; Co(s) 2.64 -2.85 0.09; Co(s) 0.06 -2.80 0.05; Co(s) -1.23 -5.00 0.07; Co(s) 1.35 -5.05 0.08"}}, "run_times": ["a search for a fragment's poses with the learned potential PET-MAD (70 atoms): 829 s on 16 vCPUs (Intel Xeon).", "a search for a step's saddles with the learned potential PET-MAD (71 atoms): 1,823 s on 16 vCPUs (AMD EPYC).", "rev-vdW-DF2 search for a saddle and its ends in our DFT code, with the learned potential PET-MAD choosing the steps, 2 runs (71 atoms): 764 to 1,204 s each on 16 vCPUs (AMD EPYC, Intel Xeon).", "rev-vdW-DF2 relaxation of a slab in our DFT code (64 atoms): 82 s on 16 vCPUs (Intel Xeon).", "rev-vdW-DF2 single point on a slab in our DFT code, with a search for lower electronic states, 3 runs (64 to 71 atoms): 132 to 294 s each on 16 vCPUs (AMD EPYC, Intel Xeon).", "r²SCAN+rVV10 single point on a slab in our DFT code, with a search for lower electronic states, 2 runs (64 to 71 atoms): 235 to 241 s each on 16 vCPUs (AMD EPYC).", "optB88-vdW single point on a slab in our DFT code, with a search for lower electronic states, 2 runs (64 to 71 atoms): 277 to 379 s each on 16 vCPUs (Intel Xeon).", "RPBE single point on a slab in our DFT code, with a search for lower electronic states, 2 runs (64 to 71 atoms): 124 to 346 s each on 16 vCPUs (AMD EPYC).", "searches for saddles and their ends with a learned potential, and not DFT (71 atoms): 13 s on one shared H100.", "rev-vdW-DF2 force constants of an adsorbate by finite differences in our DFT code, 2 runs (71 atoms): 356 to 883 s each on 16 vCPUs (AMD EPYC, Intel Xeon)."]}